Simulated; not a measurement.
{"formula": "Zn5SeS4", "space_group": "P3m1", "property": "relaxed structure and formation energy", "method": {"name": "r²SCAN", "program": "dft", "known_error": "On compounds other than oxides and halides in our tests, it missed measured formation enthalpies by 0.06 eV per atom and volumes by 1.6% on average. Its competing phases and elements may have used one too. Put on one zero, their energies agreed within 0.13 meV per atom in nine of ten, but about one magnetic run in fifty ended in another state."}, "notes": ["A learned potential took the relaxation's first steps, and DFT finished it. No distortion of lower symmetry was looked for, except any that an order of spins or orbitals brings, so the crystal may be unstable against one.", "The hull is built from a list of measured and predicted phases of these elements, in the same method. Most of those were relaxed by a learned potential and then loosely by DFT, which in a few left the potential's cell as it was.", "A label such as Zn1 counts that element's sites, in the structure's order.", "The formation energy is relative to hcp Zn, trigonal Se and orthorhombic S₈.", "The gap in r²SCAN is typically 20 to 30% too narrow, by our tests."], "structure": {"cell": {"a": 3.845, "c": 31.56}, "sites": [["Zn", "1a", 0, 0, 0], ["Zn", "1a", 0, 0, 0.1965], ["Zn", "1a", 0, 0, 0.3933], ["Zn", "1a", 0, 0, 0.59], ["Zn", "1a", 0, 0, 0.7951], ["Zn", "1b", "1/3", "2/3", 0.0982], ["Zn", "1b", "1/3", "2/3", 0.2949], ["Zn", "1b", "1/3", "2/3", 0.4916], ["Zn", "1b", "1/3", "2/3", 0.688], ["Zn", "1b", "1/3", "2/3", 0.8929], ["Se", "1a", 0, 0, 0.7173], ["Se", "1a", 0, 0, 0.9222], ["S", "1a", 0, 0, 0.1224], ["S", "1a", 0, 0, 0.3191], ["S", "1a", 0, 0, 0.5158], ["S", "1b", "1/3", "2/3", 0.024], ["S", "1b", "1/3", "2/3", 0.2208], ["S", "1b", "1/3", "2/3", 0.4175], ["S", "1b", "1/3", "2/3", 0.6142], ["S", "1b", "1/3", "2/3", 0.8191]], "relaxed_in": "r²SCAN", "before_relaxation": {"source": "a calculated one from the Alexandria database", "space_group": "P3m1", "cell": {"a": 3.887, "c": 31.892}, "sites": [["Zn", "1a", 0, 0, 0], ["Zn", "1a", 0, 0, 0.1964], ["Zn", "1a", 0, 0, 0.393], ["Zn", "1a", 0, 0, 0.5897], ["Zn", "1a", 0, 0, 0.795], ["Zn", "1b", "1/3", "2/3", 0.0981], ["Zn", "1b", "1/3", "2/3", 0.2947], ["Zn", "1b", "1/3", "2/3", 0.4914], ["Zn", "1b", "1/3", "2/3", 0.6877], ["Zn", "1b", "1/3", "2/3", 0.8927], ["Se", "1a", 0, 0, 0.7171], ["Se", "1a", 0, 0, 0.9221], ["S", "1a", 0, 0, 0.1223], ["S", "1a", 0, 0, 0.3189], ["S", "1a", 0, 0, 0.5155], ["S", "1b", "1/3", "2/3", 0.0239], ["S", "1b", "1/3", "2/3", 0.2206], ["S", "1b", "1/3", "2/3", 0.4172], ["S", "1b", "1/3", "2/3", 0.6138], ["S", "1b", "1/3", "2/3", 0.8189]]}}, "values": {"formation_energy_eV_per_atom": -0.945, "energy_above_hull_meV_per_atom": 11, "cohesive_energy_eV_per_atom": 3.12, "band_gap_eV": 2.17, "gap_is_direct": true, "least_direct_gap_eV": 2.17, "density_g_per_cm3": 4.39, "volume_Å3_per_atom": 20.2, "magnetic_order": "none", "dimensions_of_bonding": 3, "is_polar": true, "nearest_neighbours_Å": {"Zn–S": 2.33, "Zn–Se": 2.41}, "neighbours": {"Zn1 and Zn5": "3 S at 2.35 Å and 1 Se at 2.45 Å [ZnS₃Se tetrahedron]", "Zn2, Zn3, Zn4, Zn6, Zn7 and Zn8": "4 S at 2.34 to 2.35 Å [ZnS₄ tetrahedron]", "Zn9 and Zn10": "1 S at 2.33 Å and 3 Se at 2.41 Å [ZnSSe₃ tetrahedron, angles 106 to 113°]", "Se1 and Se2": "4 Zn at 2.41 to 2.45 Å", "S1, S2, S3, S4, S5, S6, S7 and S8": "4 Zn at 2.33 to 2.35 Å"}, "shortest_distances_of_other_pairs_Å": {"Zn–Zn": 3.8}, "lowest_mixture_of_other_formulas": [{"formula": "ZnS", "space_group": "F-43m", "share_of_atoms": 0.8, "formation_energy_eV_per_atom": -0.982, "structure_is_from": "the Materials Project"}, {"formula": "ZnSe", "space_group": "F-43m", "share_of_atoms": 0.2, "formation_energy_eV_per_atom": -0.851, "structure_is_from": "the Materials Project"}], "energy_above_that_mixture_meV_per_atom": 11}, "notes_on_the_results": {"notes": ["Through its 0 to 3 Se and 1 to 4 S, each Zn shares corners with 12 Zn (Zn–S/Se–Zn 106 to 113°).", "Another structure of this formula, one from the Materials Project in space group I-4m2, lies 5 meV per atom below the crystal. That structure has a formation energy of −0.950 eV per atom and 20.2 Å³ per atom, and is listed with 10 atoms in its primitive cell. On its own mesh of k-points, that structure's gap is 2.4 eV in r²SCAN.", "No moments survive from a start with parallel spins.", "The band gap is direct, at Γ."]}, "run_times": {"relaxation_and_ground_state": ["The learned potential PET-MAD, first guess at the structure, which DFT may not use (20 atoms): 11 s on 4 vCPUs (Intel Xeon).", "r²SCAN single point, 2 runs (20 atoms): 23 s (36 k-points, spin-polarised) and 27 s (144 k-points) on 4 vCPUs (AMD EPYC).", "r²SCAN relaxation (20 atoms, 36 k-points, 4 steps): 11 s on 16 vCPUs (AMD EPYC).", "r²SCAN single point with band energies (20 atoms, 36 k-points, bands at 26 k-points): 10 s on 16 vCPUs (AMD EPYC).", "r²SCAN single point with band energies (20 atoms, 36 k-points, bands at 6 k-points): 18 s on 4 vCPUs (AMD EPYC).", "Together these used 11 vCPU-minutes."]}}